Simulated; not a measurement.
{"material": "Fe(110) on WO₃(001) (monoclinic tungsten trioxide structure)", "family": "metal films on oxides and halides", "design": {"metal": "Fe(110)", "substrate": "WO3(001)"}, "interface": "Fe(110) on WO₃(001) (monoclinic tungsten trioxide structure)", "metal_structure": "bcc", "model": "A clean film on a clean face, at 0 K. It is strained to a common cell with at least six of its atoms to a layer, and never to a smaller one or a multiple of that, even where the two lattices match, so it usually meets the face at many different sites. The work of adhesion is the work to part them, or twice the metal's surface energy if that is less. The contact angle follows from it by the Young–Dupré equation.", "method": "r²SCAN+rVV10 with PAW at 450 eV, in the DFT code. The learned potential PET-MAD searched for the face's reconstruction and the film's placing, and DFT relaxed the lowest that it found, with the ceramic's lower half held and the film's outer layers rigid. There is no dipole correction. Each material's crystal and surface energy, and an insulator's band edges, were calculated once beforehand, and aren't among this design's timed runs.", "check_against_measurements": {"summary": "The work of adhesion was compared with published wetting, mostly read at second hand (Harding 1970, Ogino 1973, Li 1992, Gladkikh 2015, and others). Nearly all is of liquid drops, whose works were divided by 0.78, the median ratio of the liquids' measured tensions to the calculated surface energies. On 46 pairs, changes were 0.73 J/m² off, against 0.84 for predicting none, but changes of substrate alone were no better than predicting none, and Fe, Co and Ni on silica came out about 1 J/m² too low. So the least change is supported only for a change of metal. A single contact angle, fitted to all pairs, does better, at 0.60. Pairs that reacted in the laboratory were left out, though some are allowed here, such as Ti on MgO. The angle was not scored, and the height and the barrier are unchecked. Three pairs that were found later, on Y₂O₃ and BaTiO₃, were missed by 0.4 to 0.6 J/m², and leave those figures nearly as they are. Only 16 of the listed crystals were compared, so the rest are unchecked, as are films of Sb, Bi and compounds.", "properties": {"work of adhesion": {"bar": "missed, with an error in a change of 0.73 J/m² where at most 0.45 was allowed, and 73% of signs right where 80% were needed", "least_change_taken_as_resolved": "0.8 J/m²"}}, "failed": {"a work of adhesion's change between two substrates": "an error in a change of 0.68 J/m², against a bar of 0.45 and 0.60 for predicting no change"}}, "warnings": ["A barrier below about 1 eV may be no barrier at all, since r²SCAN's Fermi level stops near its own conduction edge, which lies up to 0.8 eV below HSE06's.", "PET-MAD has no spin and distorts iron films, so this placing is little better than random. A defect left in the film can lower the work by about 0.25 J/m².", "The pair was screened for reactions by a potential with no spin, which can miss this metal's.", "There is no Hubbard U, and no spin unless the metal is a magnet, so electrons that pass to the oxide's cations are poorly described."], "work_of_adhesion_J_per_m2": 1.51, "work_to_part_J_per_m2": 1.51, "work_to_part_before_sides_relax_J_per_m2": 3.39, "work_to_part_by_PET_MAD_J_per_m2": 1.44, "contact_angle_degrees": 118, "metal_surface_energy_J_per_m2": 2.84, "ceramic_surface_energy_mean_of_both_faces_J_per_m2": 0.64, "first_layer_above_highest_ceramic_atom_angstrom": 1.1, "first_layer_to_nearest_ceramic_atom": {"Fe–O": {"least_angstrom": 1.94, "mean_angstrom": 2.11}, "Fe–W": {"least_angstrom": 3.13, "mean_angstrom": 3.35}}, "in_the_top_angstrom_of_a_cell_of_the_bare_face": "2 O", "area_angstrom2": 54.1, "film_principal_strains": [0.0406, 0.0021], "angle_as_laid_between_film_shortest_in_plane_bond_and_face_shortest_repeat_degrees": 18.8, "k_mesh": [4, 4, 1], "electron_barrier_with_HSE06_edges_eV": 0.07, "ceramic_HSE06_gap_on_its_mesh_eV": 3.1, "barrier_range_over_the_middle_atoms_eV": 0.71, "barrier_definition": "The bulk's HSE06 conduction edge, lined up on the electrostatic potential at the slab's middle atoms, less the slab's r²SCAN+rVV10 Fermi level. The range is the span of those atoms' line-ups. That span is between single sites of a thin, relaxed slab, and isn't the mean's error. In 173 test designs the innermost atoms alone moved the mean by at most about 0.25 eV.", "bulk_HSE06_and_r2SCAN_edges_seconds_on_16_CPUs": 1172, "crystals": ["WO₃ is indexed in P21/c, with a = 7.277 Å, b = 7.432 Å, c = 10.402 Å, β = 132.9°, as DFT relaxed it. It started from the Crystallography Open Database's entry 2106382, which PET-MAD relaxed first."], "structure_relaxed_by_PET_MAD": {"cell_angstrom": [[7.277, 0.0, 0.0], [0.0, 7.432, 0.0], [0.0, 0.0, 32.944]], "elements": ["O", "O", "O", "O", "O", "W", "W", "O", "O", "W", "W", "O", "O", "O", "O", "O", "O", "O", "O", "O", "O", "W", "W", "O", "O", "W", "W", "O", "O", "O", "O", "O", "O", "O", "O", "O", "O", "W", "W", "O", "O", "W", "W", "O", "O", "O", "O", "O", "O", "O", "O", "O", "O", "W", "W", "O", "O", "W", "W", "O", "O", "O", "O", "O", "Fe", "Fe", "Fe", "Fe", "Fe", "Fe", "Fe", "Fe", "Fe", "Fe", "Fe", "Fe", "Fe", "Fe", "Fe", "Fe", "Fe", "Fe", "Fe", "Fe", "Fe", "Fe", "Fe", "Fe", "Fe", "Fe", "Fe", "Fe", "Fe", "Fe", "Fe", "Fe", "Fe", "Fe", "Fe", "Fe"], "positions_angstrom": [[2.496, 3.862, 5.516], [5.544, 0.292, 5.5], [6.014, 5.604, 7.262], [0.443, 0.199, 7.166], [0.349, 3.53, 7.195], [5.916, 3.893, 7.898], [2.147, 7.356, 7.901], [2.436, 1.771, 7.266], [1.993, 5.554, 7.687], [2.249, 3.606, 7.164], [5.81, 0.164, 7.158], [4.001, 7.247, 7.718], [4.058, 3.915, 7.767], [5.695, 1.956, 7.661], [6.216, 4.09, 9.584], [1.895, 0.189, 9.588], [6.154, 7.292, 9.467], [1.942, 3.378, 9.484], [2.492, 5.518, 11.187], [4.108, 3.466, 11.165], [4.07, 0.284, 11.188], [2.287, 7.246, 11.736], [5.888, 3.876, 11.767], [6.212, 1.935, 11.24], [5.605, 5.664, 11.728], [5.929, 0.155, 11.164], [2.243, 3.537, 11.184], [0.48, 4.001, 11.773], [0.415, 7.172, 11.783], [2.046, 1.812, 11.741], [2.609, 7.055, 13.41], [5.633, 3.508, 13.427], [2.61, 3.924, 13.506], [5.634, 0.377, 13.523], [6.153, 5.587, 15.072], [0.563, 0.204, 15.152], [0.493, 3.437, 15.086], [5.974, 3.822, 15.414], [2.328, 7.295, 15.764], [2.607, 1.767, 15.26], [2.066, 5.501, 15.7], [2.362, 3.577, 15.169], [5.971, 0.14, 15.181], [4.18, 7.164, 15.782], [4.144, 3.916, 15.743], [5.799, 1.882, 15.73], [6.328, 4.04, 17.292], [2.047, 0.151, 17.507], [6.414, 7.035, 17.327], [1.978, 3.395, 17.358], [2.022, 5.547, 19.188], [4.131, 4.012, 18.967], [4.179, -0.351, 18.935], [2.384, 7.41, 19.585], [5.947, 3.786, 19.054], [5.76, 1.829, 18.781], [6.329, 5.53, 19.766], [5.986, 0.018, 18.954], [2.246, 3.713, 19.042], [0.49, 3.317, 19.716], [0.438, 7.755, 19.741], [2.636, 1.955, 19.715], [3.532, 7.714, 21.178], [5.664, 3.164, 20.945], [7.457, 7.865, 21.67], [4.989, 6.811, 22.025], [9.595, 6.531, 21.992], [7.508, 10.443, 21.65], [5.004, 9.212, 22.036], [9.749, 9.296, 21.73], [7.093, 5.498, 21.763], [4.758, 11.686, 22.133], [9.584, 11.755, 22.138], [8.043, 6.595, 23.601], [5.927, 5.498, 23.679], [3.618, 5.603, 23.738], [8.2, 9.11, 23.559], [6.023, 7.988, 23.651], [3.62, 8.057, 23.703], [8.01, 11.602, 23.612], [5.967, 10.438, 23.665], [3.545, 10.464, 23.677], [7.324, 7.752, 25.425], [4.898, 6.926, 25.425], [9.75, 6.1, 25.425], [7.324, 10.23, 25.425], [4.898, 9.404, 25.425], [9.75, 8.578, 25.425], [7.324, 5.275, 25.425], [4.898, 11.881, 25.425], [9.75, 11.055, 25.425], [8.537, 6.926, 27.444], [6.111, 6.1, 27.444], [3.686, 5.275, 27.444], [8.537, 9.404, 27.444], [6.111, 8.578, 27.444], [3.686, 7.752, 27.444], [8.537, 11.881, 27.444], [6.111, 11.055, 27.444], [3.686, 10.23, 27.444]]}, "structure_relaxed_by_DFT": {"cell_angstrom": [[7.277, 0.0, 0.0], [0.0, 7.432, 0.0], [0.0, 0.0, 32.944]], "elements": ["O", "O", "O", "O", "O", "W", "W", "O", "O", "W", "W", "O", "O", "O", "O", "O", "O", "O", "O", "O", "O", "W", "W", "O", "O", "W", "W", "O", "O", "O", "O", "O", "O", "O", "O", "O", "O", "W", "W", "O", "O", "W", "W", "O", "O", "O", "O", "O", "O", "O", "O", "O", "O", "W", "W", "O", "O", "W", "W", "O", "O", "O", "O", "O", "Fe", "Fe", "Fe", "Fe", "Fe", "Fe", "Fe", "Fe", "Fe", "Fe", "Fe", "Fe", "Fe", "Fe", "Fe", "Fe", "Fe", "Fe", "Fe", "Fe", "Fe", "Fe", "Fe", "Fe", "Fe", "Fe", "Fe", "Fe", "Fe", "Fe", "Fe", "Fe", "Fe", "Fe", "Fe", "Fe"], "positions_angstrom": [[2.496, 3.862, 5.516], [5.544, 0.292, 5.5], [6.014, 5.604, 7.262], [0.443, 0.199, 7.166], [0.349, 3.53, 7.195], [5.916, 3.893, 7.898], [2.147, 7.356, 7.901], [2.436, 1.771, 7.266], [1.993, 5.554, 7.687], [2.249, 3.606, 7.164], [5.81, 0.164, 7.158], [4.001, 7.247, 7.718], [4.058, 3.915, 7.767], [5.695, 1.956, 7.661], [6.216, 4.09, 9.584], [1.895, 0.189, 9.588], [6.154, 7.292, 9.467], [1.942, 3.378, 9.484], [2.492, 5.518, 11.187], [4.108, 3.466, 11.165], [4.07, 0.284, 11.188], [2.287, 7.246, 11.736], [5.888, 3.876, 11.767], [6.212, 1.935, 11.24], [5.605, 5.664, 11.728], [5.929, 0.155, 11.164], [2.243, 3.537, 11.184], [0.48, 4.001, 11.773], [0.415, 7.172, 11.783], [2.046, 1.812, 11.741], [2.609, 7.055, 13.41], [5.633, 3.508, 13.427], [2.61, 3.924, 13.506], [5.634, 0.377, 13.523], [6.196, 5.572, 15.091], [0.562, 0.246, 15.061], [0.498, 3.405, 15.081], [6.006, 3.804, 15.553], [2.336, 7.314, 15.564], [2.664, 1.767, 15.171], [2.048, 5.508, 15.649], [2.37, 3.593, 15.17], [5.966, 0.106, 15.179], [4.189, 7.123, 15.753], [4.15, 3.936, 15.773], [5.789, 1.872, 15.757], [6.381, 4.049, 17.345], [2.034, 0.25, 17.348], [6.511, 7.034, 17.297], [1.911, 3.333, 17.318], [2.269, 5.573, 18.927], [4.175, 3.723, 18.87], [4.277, 0.048, 18.826], [2.41, 7.456, 19.211], [6.019, 3.688, 19.187], [6.231, 1.84, 18.865], [6.009, 5.575, 19.66], [6.124, -0.044, 18.954], [2.301, 3.708, 18.973], [0.643, 3.775, 20.002], [0.511, 7.44, 20.002], [2.407, 1.887, 19.601], [3.047, 7.084, 20.994], [5.565, 3.208, 21.001], [7.082, 7.552, 21.955], [4.665, 6.754, 22.079], [9.436, 5.814, 22.185], [7.057, 10.002, 22.169], [4.693, 9.195, 22.164], [9.486, 8.415, 22.196], [7.034, 5.099, 21.858], [4.474, 11.695, 22.216], [9.402, 10.855, 22.09], [8.246, 6.754, 24.062], [5.858, 5.907, 24.019], [3.396, 5.096, 24.128], [8.263, 9.222, 24.095], [5.866, 8.366, 24.071], [3.433, 7.571, 24.111], [8.239, 11.71, 24.046], [5.843, 10.871, 24.124], [3.412, 10.046, 24.087], [7.061, 7.58, 26.068], [4.636, 6.754, 26.068], [9.487, 5.928, 26.068], [7.061, 10.057, 26.068], [4.636, 9.231, 26.068], [9.487, 8.405, 26.068], [7.061, 5.102, 26.068], [4.636, 11.709, 26.068], [9.487, 10.883, 26.068], [8.274, 6.754, 28.086], [5.848, 5.928, 28.086], [3.423, 5.102, 28.086], [8.274, 9.231, 28.086], [5.848, 8.405, 28.086], [3.423, 7.58, 28.086], [8.274, 11.709, 28.086], [5.848, 10.883, 28.086], [3.423, 10.057, 28.086]]}, "notes_on_the_results": {"warnings": ["The ceramic itself would cleave for less than the work of adhesion, at 1.28 J/m²."]}, "run_times": ["search of a film's placings with PET-MAD (100 atoms): 190 s on 16 vCPUs (AMD EPYC).", "r²SCAN+rVV10 relaxation of a slab, 8 runs (36 to 100 atoms): 60 to 5,103 s each on 16 vCPUs (AMD EPYC, Intel Xeon).", "r²SCAN+rVV10 levels of a slab (100 atoms): 225 s on 16 vCPUs (AMD EPYC)."]}